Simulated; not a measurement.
{"formula": "NbP2S8", "space_group": "P-4n2", "property": "Bader charges", "method": {"name": "r²SCAN, with Bader's analysis of the density", "program": "our DFT code", "known_error": "In our tests on over 100 crystals, our DFT code's and VASP's mean charges of an element differed by 0.01 e in the median, and by about 0.3 e at most, in perchlorates, where our DFT code's match a calculation with all the electrons."}, "notes": ["Sites are numbered by element in the order of the structure's list, and are given only where an element's atoms differ by 0.05 e or more.", "A Bader charge is not an oxidation state: in a salt it's usually smaller, and in an alloy it also counts how the atoms share the space.", "Our own script averages the atoms' charges, and gives any maximum of the density on a bond between two like atoms of a non-metal or metalloid to those atoms.", "The remaining notes are on the crystal's structure and ground state.", "The gap in r²SCAN is typically 20 to 30% too narrow, by our tests."], "caution": "The crystal's structure or ground state is in some doubt; see the notes after the results.", "values": {"mean_charges_e": {"Nb": 1.74, "P": 1.61, "S": -0.62}, "charges_of_unlike_sites_e": {"S1": -0.76, "S2": -0.54, "S3": -0.36, "S4": -0.81}, "mean_basin_volumes_Å3": {"Nb": 12.2, "P": 10.0, "S": 29.8}}, "structure": {"cell": {"a": 12.155, "c": 7.579}, "sites": [["Nb", "4f", 0.0832, 0.4168, 0.25], ["P", "8i", 0.075, 0.1737, 0.0746], ["S", "8i", 0.0095, 0.7762, 0.2863], ["S", "8i", 0.0214, 0.8537, 0.8456], ["S", "8i", 0.0582, 0.5591, 0.4868], ["S", "8i", 0.1843, 0.2874, 0.0089]], "relaxed_in": "r²SCAN", "starting_structure": "a measured one from the Crystallography Open Database"}, "ground_state": {"method": "r²SCAN", "program": "our DFT code", "energy_above_hull_meV_per_atom": 0, "magnetic_order": "none"}, "notes_on_the_results": {"notes": ["The basins leave out 3% of the cell, where the density is under 0.001 electrons per bohr³.", "The remaining notes are on the crystal's structure and ground state.", "Its volume ends 7% larger than in the measured structure from which it began, which is beyond the usual error."]}, "run_times": {"this_property": ["Our DFT code, r²SCAN single point with Bader charges (44 atoms, 45 k-points): 41 s on 16 vCPUs (AMD EPYC)."]}}